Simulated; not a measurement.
{"formula": "Ba2ScPt7As3", "space_group": "I-4m2", "property": "optical response and colour of a metal", "method": {"name": "r²SCAN", "program": "dft", "known_error": "In our tests on 21 metals, its reflectance near 633 nm missed the measured one by 4 percentage points in the median, but by 19 to 28 in copper, TiN and AuAl₂, and in an earlier test by 38 in VN."}, "notes": ["The spectrum is that of independent particles, without local fields or spin–orbit coupling. The free electrons' damping isn't calculated, but taken as 0.1 eV. The transitions between bands are smeared by 0.1 eV, and their lifetimes, which would smooth peaks and dips, are left out.", "A reflectance is a flat surface's at normal incidence, and the colour is that of its mirror reflection in daylight. They and ε are means over polarisations. The film is free-standing and has that mean ε, and the sunlight is AM1.5G. The sphere is far smaller than the wavelength, and a value for a range is a mean over photon energy. The dip is the lowest clear local minimum from 390 to 750 nm, and its place is only rough.", "The lowest plasmon is taken as the first energy at which ε₁ rises through zero with an ε₂ under 2, or under 5 if that zero is sharp. The strongest peak of energy loss can lie far higher. Over 8 eV ε₁ often grazes zero, so the plasmon can be many eV wide, and another zero could have counted. Its energy hasn't been tested against measurement."], "structure": {"cell": {"a": 4.265, "c": 28.361}, "sites": [["Ba", "4e", 0, 0, 0.1636], ["Sc", "2a", 0, 0, 0], ["Pt", "2b", 0, 0, 0.5], ["Pt", "4e", 0, 0, 0.2955], ["Pt", "4f", 0, 0.5, 0.0647], ["Pt", "4f", 0, 0.5, 0.5658], ["As", "2c", 0, 0.5, 0.25], ["As", "4e", 0, 0, 0.3857]], "relaxed_in": "r²SCAN", "starting_structure": "a calculated one, made by putting other elements into a structure from the Materials Project or the Crystallography Open Database and relaxing it with the learned potential PET-OMat"}, "values": {"unscreened_plasma_energy_of_free_electrons_eV": 2.44, "least_unscreened_plasma_energy_over_polarisations_eV": 1.67, "polarisation_of_plasmon_and_onset": "across c", "lowest_plasmon_eV": 12.74, "interband_onset_eV": null, "reflectance_percent": {"450 nm": 45, "550 nm": 45, "633 nm": 53, "650 nm": 54}, "permittivity_at_633_nm": {"ε1": -0.35, "ε2": 16}, "dip_in_reflectance": {"wavelength_nm": 520, "reflectance_percent": 41}, "interband_ε2": {"0.5 eV": 57, "0.75 eV": 35, "1 eV": 32, "1.25 eV": 32, "1.5 eV": 26, "2 eV": 16, "3 eV": 12, "5 eV": 6.9}, "plasmonic_quality_−ε1/ε2_at_633_nm": 0.02, "colour_CIELAB": {"L*": 74, "a*": 7, "b*": 2, "C*": 7}, "sunlight_absorbed_by_an_opaque_piece_percent": 46, "daylight_through_a_10_nm_film_percent": 32, "width_of_hyperbolic_range_eV": 0.0, "absorption_of_a_small_sphere_in_water_um2_per_um3": {"400 to 700 nm": 17, "700 to 1350 nm": 5.0}, "mean_interband_ε2_from_800_to_2500_nm": 34}, "ground_state": {"method": "r²SCAN", "program": "dft", "energy_above_hull_meV_per_atom": 31, "magnetic_order": "none"}, "notes_on_the_results": {"notes": ["The free electrons' plasma energy is 2.44 eV (2.7 across c and 1.7 along c). The plasmon is given for light polarised across c, where the crystal conducts best. That polarisation's ε₁ first rises through zero at 0.77 eV, but with an ε₂ of 33 that is too damped to count as a plasmon. The lowest zero that is sharp, or has little loss, is the plasmon at 12.74 eV.", "For light polarised across c, the ε₂ of the transitions between bands is already over 1 at 0.3 eV, the lowest energy that is looked at, so no onset is given. A clear window, in which it stays under 1 just above the plasmon, is looked for only where the plasmon lies under 5 eV.", "At 633 nm, by axis, ε is −3.7 + 14i across c and 6.3 + 20i along c. Depending on the polarisation, it reflects 54% across c and 50% along c, a contrast of 4 points.", "Between 0.5 and 5 eV, a small sphere of it in water absorbs with its most prominent peak at 2.24 eV, where its cross-section for each volume is 19 μm² per μm³ and ε is −0.66 + 9.6i for the polarisation that absorbs most. By 5 eV that cross-section has risen further, to 59. The sphere's plasmon needs ε₁ near −3.5 and a small ε₂.", "From 6.83 eV to 8 eV, the highest that is looked at, ε₁ is negative for one polarisation and positive for another, and that is the widest of several such stretches. But to count as hyperbolic it has to be larger in size than ε₂ in both, and no such range is 0.05 eV wide. Within that stretch it comes nearest at 7.05 eV, where ε is 0.46 + 5.8i across c and −0.50 + 6.3i along c."]}, "run_times": {"this_property": ["r²SCAN single point with independent-particle optics (13 atoms, 256 k-points, 128-point k-mesh for the optics, 228 bands, k·p interpolation between the k-points): 4.3 min on 4 vCPUs (AMD EPYC)."]}}